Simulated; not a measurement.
{"formula": "CaZn2(O2)(PO4)2", "space_group": "C2/c", "property": "refractive index and optical absorption", "method": {"name": "r²SCAN by independent particles, moved to HSE06's gap, without excitons, local fields, phonons or spin–orbit coupling", "program": "dft", "known_error": "We have no test on magnets, and in our tests on 54 other crystals with direct gaps over 1.2 eV, it missed the refractive index measured below the gap by 3% on average."}, "notes": ["In a magnet one shift for all transitions is crude, and those within an ion's own shell, which colour many such crystals, are missing.", "The onsets share the error of HSE06's gap. We have no test on such magnets, and in our tests on 44 magnetic insulators of 3d metals HSE06 missed the measured gap by 0.7 eV on average.", "Coordinates of k are in the reciprocal axes of the conventional cell.", "The remaining notes are on the crystal's structure and ground state.", "Where the moments lie on non-metals, the gap in r²SCAN can be far narrower than a hybrid functional's.", "r²SCAN can choose the wrong magnetic order, or give one to a crystal that really has none."], "values": {"refractive_index_at_long_wavelengths": 1.58, "electronic_permittivity": 2.5, "refractive_index_at_589_nm": 1.6, "refractive_index_at_589_nm_by_polarisation": {"at 32° from c": 1.58, "at 51° from a": 1.61, "along b": 1.61}, "birefringence_at_long_wavelengths": 0.026, "birefringence_at_589_nm": 0.028, "abbe_number": 47, "onset_of_direct_absorption_at_1_per_μm_eV": 3.45, "onset_above_band_gap_eV": 0.0, "onset_of_direct_absorption_at_10_per_μm_eV": 7.78, "direct_absorption_at_589_nm_per_μm": 0, "efficiency_of_an_ideal_solar_cell_0.5_μm_thick_by_direct_absorption_percent": 1.2}, "structure": {"cell": {"a": 17.415, "b": 7.445, "c": 6.649, "beta": 109.12}, "sites": [["Ca", "4e", 0, 0.1209, 0.25], ["Zn", "8f", 0.2132, 0.4906, 0.4694], ["P", "8f", 0.1489, 0.1777, 0.6705], ["O", "8f", 0.0221, 0.4388, 0.0417], ["O", "8f", 0.0737, 0.0585, 0.6099], ["O", "8f", 0.1447, 0.2833, 0.4662], ["O", "8f", 0.1519, 0.2983, 0.857], ["O", "8f", 0.2275, 0.0576, 0.7322]], "relaxed_in": "r²SCAN", "starting_structure": "a calculated one from the Alexandria database"}, "ground_state": {"method": "r²SCAN", "program": "dft", "energy_above_hull_meV_per_atom": 36, "magnetic_order": "antiferromagnetic"}, "notes_on_the_results": {"notes": ["Every transition is moved up by 1.62 eV, which makes the least direct gap 3.45 eV, as in HSE06. That is also its band gap.", "The transition across r²SCAN's least direct gap, at the zone-boundary point k = (0.5, 0.5, 0), is forbidden or nearly so: its Kane energy 2|p|²/m is under 0.01 eV. No transition at that point up to 3.0 eV higher has a mean Kane energy of 1 eV.", "Some polarisation reaches 1 per μm at 3.45 eV, and at 3.67 eV all of them do, a spread of 0.22 eV. The first polarisation lies along b and the last at 7° from c, 90° apart. In between, the strongest absorption falls back to 1.2 per μm, at 3.60 eV.", "Up to 10 eV, the mean ε₂, smoothed, has peaks of 0.21 at 4.1 eV and 2.7 at 9.4 eV."]}, "run_times": {"this_property": ["HSE06 single point with band energies (30 atoms, 30 k-points, bands at 6 k-points, spin-polarised): 1.9 min on 16 vCPUs (AMD EPYC).", "r²SCAN single point with independent-particle optics, 2 runs (30 atoms, 84 k-points, spin-polarised): 2.4 min (1 k-point for the optics, 53 empty bands) and 20 min (98 empty bands) on 16 vCPUs (AMD EPYC).", "Together these used 6.5 vCPU-hours."]}}